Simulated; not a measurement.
{"series": "Ions by the loss of OH2 from GaMeₙ(OH2), in the gas", "what_changes": "the number of Me ligands, n", "about": "These values are gathered from the members' own records, and the series may have further members that aren't given here. A pair of members is compared in the methods that have both. The methods disagree on it if two put it in opposite orders, each by more than any stated margin, and it's otherwise too close to tell if one is within that margin. Signs are counted likewise. A percentage is null where the mean size is within the margin. Agreement between methods doesn't show that they're right.", "quantities": [{"quantity": "the threshold at 0 K of dissociative ionisation, in eV", "methods_and_checks": ["A threshold is the least energy that an electron has to bring for the parts at rest, with no barrier or resonance calculated, and a negative one means that the step gives out energy. Single points in PySCF, in a triple-zeta basis with diffuse functions (quadruple zeta for CCSD(T)), on ωB97X-D3(BJ) structures, with a shared spin–orbit shift and, unless the value is vertical, zero-point energy. A member may never have been made. Each ion has the lowest form that any start reached. Other isomers weren't searched for, and may lie lower. The check that follows covers only the members that are marked as within it. On 16 measured thresholds of dissociative ionisation (of halomethanes, three hydrides and three carbonyls), ωB97M-V is off by a mean of 0.25 eV (2.1%), which passes the limit of 3% that was set beforehand, as do its trends."], "members": [{"member": "e⁻ + Ga(OH2) → Ga⁺ + H2O + 2 e⁻", "ωB97M-V": 6.09, "PBE0-D3(BJ)": 6.25, "r²SCAN-D4": 6.4, "B2GP-PLYP-D3(BJ)": 6.14, "CCSD(T)": 6.13}, {"member": "e⁻ + GaMe(OH2) → GaMe⁺ + H2O + 2 e⁻", "ωB97M-V": 8.02, "PBE0-D3(BJ)": 7.92, "r²SCAN-D4": 7.96, "B2GP-PLYP-D3(BJ)": 7.96, "CCSD(T)": 8.07}, {"member": "e⁻ + GaMe2(OH2) → GaMe2⁺ + H2O + 2 e⁻", "ωB97M-V": 6.18, "PBE0-D3(BJ)": 6.19, "r²SCAN-D4": 6.34, "B2GP-PLYP-D3(BJ)": 6.16, "CCSD(T)": 6.25}, {"member": "e⁻ + GaMe3(OH2) → GaMe3⁺ + H2O + 2 e⁻", "ωB97M-V": 8.96, "PBE0-D3(BJ)": 8.8, "r²SCAN-D4": 8.76, "B2GP-PLYP-D3(BJ)": 8.9, "CCSD(T)": 9.05}], "agreement": {"margin": 0.05, "all methods": {"on_each_member's_sign": {"agree": 4, "disagree": 0}, "on_each_pair's_order": {"agree": 5, "disagree": 1}}, "PBE0-D3(BJ) against ωB97M-V": {"on_each_member's_sign": {"agree": 4, "disagree": 0}, "on_each_pair's_order": {"agree": 5, "disagree": 1}, "mean_difference": -0.0225, "mean_absolute_difference_as_percent_of_the_mean_size": 1.5, "mean_absolute_difference_in_changes_between_members_as_percent_of_their_mean_size": 10.2}, "r²SCAN-D4 against ωB97M-V": {"on_each_member's_sign": {"agree": 4, "disagree": 0}, "on_each_pair's_order": {"agree": 5, "disagree": 1}, "mean_difference": 0.0525, "mean_absolute_difference_as_percent_of_the_mean_size": 2.5, "mean_absolute_difference_in_changes_between_members_as_percent_of_their_mean_size": 16.7}, "B2GP-PLYP-D3(BJ) against ωB97M-V": {"on_each_member's_sign": {"agree": 4, "disagree": 0}, "on_each_pair's_order": {"agree": 5, "disagree": 0, "too_close_to_tell": 1}, "mean_difference": -0.0225, "mean_absolute_difference_as_percent_of_the_mean_size": 0.6, "mean_absolute_difference_in_changes_between_members_as_percent_of_their_mean_size": 3.5}, "CCSD(T) against ωB97M-V": {"on_each_member's_sign": {"agree": 4, "disagree": 0}, "on_each_pair's_order": {"agree": 6, "disagree": 0}, "mean_difference": 0.0625, "mean_absolute_difference_as_percent_of_the_mean_size": 0.9, "mean_absolute_difference_in_changes_between_members_as_percent_of_their_mean_size": 1.6}}}, {"quantity": "the threshold at 0 K of dissociative attachment, with the electron on what remains, in eV", "methods_and_checks": ["A threshold is the least energy that an electron has to bring for the parts at rest, with no barrier or resonance calculated, and a negative one means that the step gives out energy. Single points in PySCF, in a triple-zeta basis with diffuse functions (quadruple zeta for CCSD(T)), on ωB97X-D3(BJ) structures, with a shared spin–orbit shift and, unless the value is vertical, zero-point energy. A member may never have been made. Each ion has the lowest form that any start reached. Other isomers weren't searched for, and may lie lower. Thresholds of attachment aren't checked against measurements."], "members": [{"member": "e⁻ + Ga(OH2) → Ga⁻ + H2O", "note": "One determinant may give only part of the spin–orbit lowering of the free Ga⁻, so thresholds that produce it may be too high.", "ωB97M-V": 0.0, "PBE0-D3(BJ)": -0.12, "r²SCAN-D4": -0.18, "B2GP-PLYP-D3(BJ)": 0.02, "CCSD(T)": -0.1}, {"member": "e⁻ + GaMe2(OH2) → GaMe2⁻ + H2O", "ωB97M-V": -0.69, "PBE0-D3(BJ)": -0.6, "r²SCAN-D4": -0.55, "B2GP-PLYP-D3(BJ)": -0.65, "CCSD(T)": -0.76}, {"member": "e⁻ + GaMe3(OH2) → GaMe3⁻ + H2O", "ωB97M-V": 0.58, "PBE0-D3(BJ)": 0.48, "r²SCAN-D4": 0.46, "B2GP-PLYP-D3(BJ)": 0.56, "CCSD(T)": 0.5}], "agreement": {"margin": 0.05, "all methods": {"on_each_member's_sign": {"agree": 2, "disagree": 0, "too_close_to_tell": 1}, "on_each_pair's_order": {"agree": 3, "disagree": 0}}, "PBE0-D3(BJ) against ωB97M-V": {"on_each_member's_sign": {"agree": 2, "disagree": 0, "too_close_to_tell": 1}, "on_each_pair's_order": {"agree": 3, "disagree": 0}, "mean_difference": -0.0433, "mean_absolute_difference_as_percent_of_the_mean_size": 24.4, "mean_absolute_difference_in_changes_between_members_as_percent_of_their_mean_size": 16.5}, "r²SCAN-D4 against ωB97M-V": {"on_each_member's_sign": {"agree": 2, "disagree": 0, "too_close_to_tell": 1}, "on_each_pair's_order": {"agree": 3, "disagree": 0}, "mean_difference": -0.0533, "mean_absolute_difference_as_percent_of_the_mean_size": 34.6, "mean_absolute_difference_in_changes_between_members_as_percent_of_their_mean_size": 25.2}, "B2GP-PLYP-D3(BJ) against ωB97M-V": {"on_each_member's_sign": {"agree": 2, "disagree": 0, "too_close_to_tell": 1}, "on_each_pair's_order": {"agree": 3, "disagree": 0}, "mean_difference": 0.0133, "mean_absolute_difference_as_percent_of_the_mean_size": 6.3, "mean_absolute_difference_in_changes_between_members_as_percent_of_their_mean_size": 4.7}, "CCSD(T) against ωB97M-V": {"on_each_member's_sign": {"agree": 2, "disagree": 0, "too_close_to_tell": 1}, "on_each_pair's_order": {"agree": 3, "disagree": 0}, "mean_difference": -0.0833, "mean_absolute_difference_as_percent_of_the_mean_size": 19.7, "mean_absolute_difference_in_changes_between_members_as_percent_of_their_mean_size": 2.4}}}]}